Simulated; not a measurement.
{"reaction": "InMe2Br → InMeBr + Me", "what": "Loss of Me from bromodimethylindium as a radical, in the gas", "ligands": {"Me": "methyl"}, "about": "Each species is calculated as one uncharged molecule in vacuum, in its lowest form found, whatever its form in a real solid, liquid or vapour. Molecules are chosen to fill series, and some have never been made.", "series": ["Loss of Me from MMe2Br as a radical, in the gas", "Loss of X from InBrX2 as a radical, in the gas", "Loss of Me from InMe2Z as a radical, in the gas"], "method": {"program": "The DFT code, in Gaussian basis sets, with all electrons and scalar relativity (X2C).", "structures": "Shapes, conformers and spins were searched with the learned potential OrbMol-v2. The lowest few of each spin were then relaxed in PBE0-D3(BJ), which also gave the harmonic vibrations. That used x2c-TZVPPall on C and H, and the energies' basis on other atoms.", "energies": "Single points on those structures, each with a search for lower electronic states, in x2c-TZVPPall (quadruple zeta from K on) with added diffuse functions, and with no counterpoise correction. Open shells are unrestricted, and so is a singlet where that lowers it. Each species has the spin that is lowest in ωB97M-V, which is the main method. ωB97M(2) is a double hybrid.", "CCSD(T)": "On restricted Hartree–Fock orbitals, in x2c-TZVPPall, plus MP2's change on going to x2c-QZVPPall with added diffuse functions. Hf to Hg instead have cc-pwCVTZ-PP and cc-pwCVQZ-PP, with core potentials. The valence is correlated, with any shells just under it, and the rest is frozen. It isn't extrapolated to a complete basis.", "thermal_terms": "An ideal gas at 1 bar, of rigid rotors with PBE0-D3(BJ)'s unscaled harmonic vibrations. The entropy of modes under about 100 cm⁻¹ is damped by Grimme's formula. Only one conformer counts, so entropies and free energies of floppy molecules are rough. All the methods share these terms, and the spin–orbit shift.", "charges_and_bond_orders": "Intrinsic charges and spin populations come from the DFT code's own form of intrinsic atomic orbitals, and bond orders are Wiberg–Mayer indices in similar orbitals.", "spin_orbit_coupling": "Its shift is that of self-consistent two-component PBE0, in a triple-zeta basis with spin–orbit core potentials on heavy atoms. A light degenerate radical has its first-order lowering instead, and a free F, Cl or Br atom has its hydride's shift plus that lowering (an atom's from the DFT code's built-in PBE atom)."}, "check_against_measurements": "This reaction counts as unchecked, as the check had too few cases like it. On 36 measured main-group bond enthalpies (nearly all to H, halogens or alkyls, and none of them to Ga or In), ωB97M-V is off by a mean of 10 kJ/mol (3.1%), and passes the marks that were set beforehand.", "check_of_the_search": "Of 139 random reactions that were searched again, with 2.5 times the effort and other random starts, 0 of 263 species and 2 of 32 saddles came out over 4 kJ/mol lower. The largest fall in a barrier was 41 kJ/mol (13%). The reaction enthalpies moved by a mean of 0.1 kJ/mol (0.04%). That leaves out 1 whose repeat hadn't ended.", "products_less_reactants": {"enthalpy_at_298_K_kJ_per_mol": {"ωB97M-V": 264.0, "PBE0-D3(BJ)": 250.1, "r²SCAN-D4": 232.2, "ωB97M(2)": 265.1, "CCSD(T)": 259.0}, "agreement": "The 5 values agree on its sign. They span 33 kJ/mol, or 12% of ωB97M-V's.", "its_parts_kJ_per_mol": {"ωB97M-V electronic energy": 277.9, "spin–orbit shift": 0.0, "PBE0-D3(BJ) zero-point energy": -17.6, "heating to 298 K": 3.7}, "PBE0-D3(BJ)_entropy_at_298_K_J_per_mol_K": 155, "ωB97M-V_Gibbs_energy_at_1_bar_kJ_per_mol": {"298 K": 218, "500 K": 184, "700 K": 151}, "D3(BJ)_dispersion's_part_of_PBE0's_value_kJ_per_mol": 5.1}, "the_broken_bond_in_PBE0-D3(BJ)": {"ligand": "Me", "distances_Å": {"In–C": 2.137}, "bond_order": 0.86, "relaxed_force_constant_N_per_m": 199, "ligand's_intrinsic_charge_e": -0.28, "ligand's_Bader_charge_e": -0.33, "electronic_energy_to_part_the_unrelaxed_fragments_kJ_per_mol": 297, "their_relaxation_afterwards_kJ_per_mol": {"the rest": -3, "the ligand": -31}}, "ceilings_on_the_rate": {"method": "A rough ceiling, as no path was searched: the equilibrium constant, times the rate at which the two products would rejoin if every collision of hard spheres 5 Å across did so, and at most kT/h. A barrier to rejoining, a change of spin or the need to line up makes the real rate lower, perhaps by powers of ten. It's the forward rate alone, in the high-pressure limit, so a small molecule at a reactor's pressure can be far slower, and a surface far faster. The rates aren't checked against measurements, and an error of 10 kJ/mol changes one 8-fold at 300 °C. The methods share their entropies, whose error can be tenfold too, and isn't in the spread.", "200 °C": {"log10_of_the_rate_per_s": {"ωB97M-V": -10.8, "PBE0-D3(BJ)": -9.3, "r²SCAN-D4": -7.3, "ωB97M(2)": -11.0, "CCSD(T)": -10.3}, "spread_across_methods_in_powers_of_ten": 3.6, "in_ωB97M-V": {"set_by": "the products' parting", "ΔH_kJ_per_mol": 264, "log10_of_the_prefactor_of_exp(−ΔH/RT)_per_s": 18.3}}, "300 °C": {"log10_of_the_rate_per_s": {"ωB97M-V": -5.7, "PBE0-D3(BJ)": -4.5, "r²SCAN-D4": -2.8, "ωB97M(2)": -5.8, "CCSD(T)": -5.3}, "spread_across_methods_in_powers_of_ten": 3.0, "in_ωB97M-V": {"set_by": "the products' parting", "ΔH_kJ_per_mol": 263, "log10_of_the_prefactor_of_exp(−ΔH/RT)_per_s": 18.3}}, "400 °C": {"log10_of_the_rate_per_s": {"ωB97M-V": -2.2, "PBE0-D3(BJ)": -1.1, "r²SCAN-D4": 0.3, "ωB97M(2)": -2.2, "CCSD(T)": -1.8}, "spread_across_methods_in_powers_of_ten": 2.5, "in_ωB97M-V": {"set_by": "the products' parting", "ΔH_kJ_per_mol": 263, "log10_of_the_prefactor_of_exp(−ΔH/RT)_per_s": 18.2}}}, "species": [{"species": "InMe2Br", "name": "bromodimethylindium", "formula": "C2H6BrIn", "spin": "singlet", "starts_relaxed": {"by the learned potential": 16, "by DFT, until clearly higher": 1}, "in_PBE0-D3(BJ)": {"bonds_to_the_centre": [{"ligand": "Me", "count": 2, "distances_Å": {"In–C": 2.137}, "bond_order": 0.86, "relaxed_force_constant_N_per_m": 199, "ligand's_intrinsic_charge_e": -0.28}, {"ligand": "Br", "count": 1, "distances_Å": {"In–Br": 2.512}, "bond_order": 0.91, "relaxed_force_constant_N_per_m": 148, "ligand's_intrinsic_charge_e": -0.39}], "angles_degrees": {"Br–In–C": [110, 111], "C–In–C": [139]}, "centre's_charge_e": {"intrinsic": 0.95, "Bader": 1.28}, "dipole_moment_D": 3.72, "highest_filled_level_eV": -7.34, "orbital_gap_eV": 6.06, "zero_point_energy_kJ_per_mol": 188.2, "entropy_at_298_K_J_per_mol_K": 380, "strongest_harmonic_infrared_bands_[cm⁻¹,km/mol]": [[231, 33], [540, 34], [732, 35], [754, 88], [3063, 14]], "atoms_Å": "In 0.000 0.000 0.000; C 0.760 0.521 -1.928; H 0.554 -0.299 -2.617; H 1.841 0.642 -1.856; H 0.314 1.438 -2.307; C -1.408 0.735 1.429; H -1.861 1.673 1.112; H -2.185 -0.016 1.570; H -0.896 0.879 2.380; Br 1.083 -2.106 0.837"}}, {"species": "InMeBr", "name": "bromo(methyl)indium", "formula": "CH3BrIn", "spin": "doublet", "⟨S²⟩_in_ωB97M-V": 0.758, "starts_relaxed": {"by the learned potential": 24, "by DFT, until clearly higher": 3}, "in_PBE0-D3(BJ)": {"bonds_to_the_centre": [{"ligand": "Me", "count": 1, "distances_Å": {"In–C": 2.21}, "bond_order": 0.86, "relaxed_force_constant_N_per_m": 126, "ligand's_intrinsic_charge_e": -0.23}, {"ligand": "Br", "count": 1, "distances_Å": {"In–Br": 2.526}, "bond_order": 0.98, "relaxed_force_constant_N_per_m": 140, "ligand's_intrinsic_charge_e": -0.36}], "angles_degrees": {"Br–In–C": [113]}, "centre's_charge_e": {"intrinsic": 0.59, "Bader": 0.85}, "centre's_intrinsic_spin_population": 0.61, "dipole_moment_D": 3.41, "highest_filled_level_eV": -5.93, "orbital_gap_eV": 2.68, "zero_point_energy_kJ_per_mol": 92.5, "entropy_at_298_K_J_per_mol_K": 341, "strongest_harmonic_infrared_bands_[cm⁻¹,km/mol]": [[223, 35], [417, 9], [684, 15], [1098, 15], [1434, 5]], "atoms_Å": "In 0.000 0.000 0.000; C -0.877 0.380 -1.993; H -1.948 0.208 -1.892; H -0.433 -0.354 -2.665; H -0.665 1.395 -2.317; Br -0.426 -2.341 0.847"}}, {"species": "Me", "name": "methyl radical", "formula": "CH3", "smiles": "[CH3]", "spin": "doublet", "⟨S²⟩_in_ωB97M-V": 0.753}], "run_times": ["search over shapes, conformers and spins, with the learned potential OrbMol-v2, 3 runs (4 to 10 atoms): 14 to 24 s each on 4 vCPUs (AMD EPYC, Intel Xeon).", "PBE0-D3(BJ) relaxations and vibrations, in the DFT code, 3 runs (4 to 10 atoms): 14 to 258 s each on 4 vCPUs (AMD EPYC, Intel Xeon).", "single points in four functionals, with PBE0's charges and bond orders, in the DFT code, 3 runs (4 to 10 atoms): 15 to 99 s each on 4 vCPUs (AMD EPYC, Intel Xeon).", "PBE0 single points without and with spin–orbit coupling, in the DFT code, 3 runs (4 to 10 atoms): 3 to 37 s each on 4 vCPUs (AMD EPYC).", "CCSD(T) in a triple-zeta basis, and MP2 in a quadruple-zeta one, in the DFT code (10 atoms): 45 s on 16 vCPUs (AMD EPYC).", "CCSD(T) in a triple-zeta basis, and MP2 in a quadruple-zeta one, in the DFT code (6 atoms): 70 s on 8 vCPUs (AMD EPYC).", "CCSD(T) in a triple-zeta basis, and MP2 in a quadruple-zeta one, in the DFT code (4 atoms): 4 s on 4 vCPUs (AMD EPYC).", "PBE0-D3(BJ) single points of the two unrelaxed fragments, in the DFT code (6 atoms): 6 s on 4 vCPUs (AMD EPYC)."]}